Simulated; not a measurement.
{"material": "amorphous SiO₂/largely crystalline HfO₂ with an oxide layer of 75% Mg and 25% Pr", "family": "dipole layers between amorphous silica and largely crystalline hafnia", "design": {"dopant": "Mg", "codopant": "Pr", "share": 25}, "added_cations_1e14_per_cm2": {"Mg": 5.44, "Pr": 1.81}, "method": "Learned potentials made this structure. NEP89 quenched the two films, and PET-MAD relaxed them, and then, with every mass set to 25 u, melted the middle of the stack at 5000 K, held it at 3200 K for 4.5 ps, cooled it to 1400 K in 9 ps and then to 100 K, and relaxed it. r²SCAN in our DFT code at 500 eV (PAW, Γ point, dipole correction) then relaxed it for up to 12 steps, towards 0.12 eV/Å. Atoms tagged 0 stayed where the potentials put them, and those tagged 2 moved as one body. The undoped stacks' and crystalline oxides' values were calculated beforehand in our DFT code, with the same PAW files. A threshold shift is the vacuum step of a blank, which is the same stack with a layer of HfO₂, less this stack's. The learned potential is poor for open 4f shells, so it melted La in place of Pr, and only the DFT relaxation tells the two apart. There Pr is trivalent, with its 4f electrons held in the core, so their levels are left out of the gap.", "check_against_measurements": "This method missed its check: for six elements, differences between mean shifts were 0.32 V off, where 0.25 was allowed and predicting no change gives 0.44. That supports a large change's direction, and not its size. The other quantities are unchecked. No measured shift was compared for Pr.", "limits": "There is no silicon channel, gate metal or fixed charge, and the layer was put at the interface by hand. The potentials have no explicit long-range electrostatics. PET-MAD's energies favour large dipoles more than r²SCAN's do, so it probably exaggerates differences between layers. The slab's free faces can set its gap. The melt's height is fixed by an assumed volume for each oxide, which the added thickness mostly repeats.", "note": "This is one small glass. Its step scatters from glass to glass by 0.6 to 1.2 V, depending on the layer, so only the mean of many is a prediction. A state's shares are as our DFT code divides it among the atoms, and another division would give other shares.", "caution": "Some of these results are doubtful; see the notes after them.", "zero_of_the_shifts": "The blank only adds HfO₂ to HfO₂, which should shift nothing, yet its vacuum step lies 0.26 ± 0.05 V from that of the stack with no layer, for an unknown cause. So the zero of these shifts is unsure by about that much, and those from the blank were mostly more negative than the measured ones.", "threshold_shift_of_all_cells_V": {"mean": -0.412, "standard_error": 0.072, "cells": 128, "mean_from_the_stack_with_no_layer": -0.147}, "r2SCAN": {"vacuum_step_hafnia_less_silica_eV": -1.304, "slab_gap_eV": 4.241, "highest_filled_state_shares": {"Si": 0.0, "O": 0.95, "Hf": 0.03, "Mg": 0.0, "Pr": 0.01}, "lowest_empty_state_shares": {"Si": 0.0, "O": 0.39, "Hf": 0.61, "Mg": 0.0, "Pr": 0.0}, "threshold_shift_V": -0.628, "largest_force_left_eV_per_angstrom": 0.102, "dopants": {"Mg": {"effective_coordination_number": 3.97, "oxygen_bond_angstrom": 1.989, "share_of_its_oxygens_on_Si": 0.74, "share_of_its_oxygens_on_Hf": 0.32}, "Pr": {"effective_coordination_number": 5.47, "oxygen_bond_angstrom": 2.423, "share_of_its_oxygens_on_Si": 0.67, "share_of_its_oxygens_on_Hf": 0.33}}, "Si_O_Si_bridges": 41, "oxygens_on_one_Si": 14, "O_O_bonds": 0}, "structure_from_the_learned_potentials": {"cell_angstrom": [10.5, 10.5, 28.0], "elements": "Si O O O O Si Si O O O Si O Si O O Si Si O Si Si O O O O O O O Si O O Si O O O O O O O Si O Si Si O O Si O Si O O O O Si O O O O Si O O O Si O O Si O O Si O O Si Si Si O Hf Hf O O O O O O O O Hf O Hf O O O O O Hf O Hf O Hf O O O O O Hf Hf O O Hf Hf O O O O O Hf Hf O O O O Hf Hf O O O O Hf Hf O O O O Hf Hf O O Hf Hf O Hf Hf O O O Hf O Mg Pr O O O O Mg Pr O O O Mg Mg O O Mg Mg", "tags": "00000101101101110010101010110010110000110110010101101101111000011010010022122212111111222121212112212111221211122211112212211211122222211221221111111111111111111", "positions_angstrom": [[2.89, 8.423, 5.632], [7.888, 6.806, 5.98], [8.286, 2.009, 6.959], [9.665, 8.575, 5.484], [4.387, 8.602, 5.057], [5.238, 5.036, 14.807], [6.776, 9.222, 8.514], [4.209, 3.407, 9.645], [0.365, 3.83, 13.009], [8.072, 8.752, 7.65], [0.542, 10.005, 12.307], [10.196, 4.881, 10.456], [1.938, 3.24, 6.699], [7.248, 10.467, 9.397], [10.092, 8.72, 12.595], [8.972, 5.772, 9.817], [1.843, 8.073, 8.173], [3.144, 2.26, 6.22], [10.135, 7.202, 11.904], [1.388, 6.0, 6.174], [6.137, 1.972, 10.437], [4.971, 0.527, 5.467], [2.144, 9.405, 12.145], [1.742, 9.541, 5.275], [7.608, 5.448, 10.537], [8.966, 5.626, 8.168], [9.578, 7.26, 10.37], [4.965, 0.644, 14.71], [0.643, 9.047, 7.632], [0.4, 2.81, 6.395], [0.492, 1.285, 9.929], [2.182, 4.626, 5.936], [4.957, 9.593, 14.199], [3.724, 4.885, 14.171], [7.006, 9.18, 5.222], [5.868, 2.868, 5.911], [1.496, 6.551, 7.705], [10.315, 5.756, 5.876], [2.42, 7.985, 11.282], [6.101, 8.14, 9.569], [8.16, 8.385, 6.055], [6.734, 0.52, 10.837], [7.763, 0.383, 12.012], [10.125, 0.452, 6.004], [8.85, 5.644, 6.545], [2.125, 1.541, 9.876], [0.329, 9.528, 6.094], [2.098, 8.222, 9.735], [4.987, 1.571, 7.971], [10.332, 2.394, 10.885], [1.344, 6.944, 11.931], [9.874, 1.693, 6.976], [0.247, 10.435, 10.783], [4.023, 7.788, 11.422], [2.157, 7.042, 5.197], [6.552, 7.731, 12.226], [5.578, 8.289, 11.095], [2.016, 3.915, 10.947], [5.405, 9.981, 11.266], [5.635, 9.435, 7.387], [4.702, 1.822, 6.378], [6.578, 3.609, 8.273], [3.113, 8.473, 7.249], [0.431, 3.818, 11.405], [5.365, 6.357, 15.757], [1.97, 3.516, 8.284], [2.632, 3.11, 9.697], [10.328, 1.296, 8.461], [8.047, 4.34, 6.081], [5.53, 2.655, 9.09], [7.188, 3.207, 6.803], [5.518, 9.542, 5.773], [3.49, 2.223, 21.116], [10.489, 0.753, 22.509], [1.666, 7.481, 17.509], [6.985, 2.222, 21.12], [5.234, 4.71, 22.885], [5.24, 7.151, 22.936], [5.323, 8.8, 19.276], [5.241, 9.96, 22.882], [0.422, 0.347, 13.671], [2.509, 5.668, 16.928], [10.468, 1.178, 17.097], [3.548, 9.974, 18.831], [8.854, 8.559, 15.371], [0.095, 4.987, 18.881], [10.486, 4.75, 20.928], [10.484, 7.474, 21.123], [10.494, 10.002, 20.924], [8.759, 8.924, 19.131], [1.742, 9.957, 22.88], [5.426, 7.547, 17.389], [3.486, 4.751, 20.93], [3.33, 4.871, 18.707], [10.487, 2.225, 21.122], [6.855, 4.921, 18.848], [2.011, 0.812, 18.522], [3.487, 7.472, 21.126], [8.735, 4.71, 22.884], [7.053, 3.699, 17.323], [6.991, 7.47, 21.117], [8.772, 2.412, 17.337], [8.758, 7.976, 17.284], [1.725, 8.872, 19.274], [1.741, 1.898, 22.932], [3.49, 0.752, 22.507], [1.558, 2.479, 17.328], [8.733, 7.154, 22.943], [5.004, 6.045, 18.662], [6.522, 4.838, 13.804], [5.104, 0.823, 18.817], [3.493, 9.996, 20.925], [6.988, 6.004, 22.513], [8.736, 3.34, 21.411], [5.269, 3.581, 19.25], [1.35, 7.582, 15.434], [0.154, 9.06, 17.219], [10.176, 6.547, 17.685], [6.986, 0.755, 22.511], [8.737, 8.59, 21.408], [1.645, 3.568, 19.237], [1.735, 4.706, 22.884], [8.741, 9.963, 22.876], [7.067, 1.208, 17.252], [5.37, 2.388, 17.432], [1.736, 8.588, 21.408], [8.736, 3.969, 19.252], [10.463, 3.758, 17.31], [3.466, 3.226, 17.46], [5.235, 1.903, 22.938], [5.236, 3.342, 21.411], [5.24, 8.588, 21.409], [1.731, 7.149, 22.938], [6.988, 10.0, 20.927], [10.482, 6.002, 22.514], [7.0, 10.334, 18.768], [1.783, 6.17, 19.212], [1.738, 3.34, 21.408], [3.484, 6.002, 22.516], [6.858, 9.01, 17.176], [8.735, 1.903, 22.938], [6.988, 4.748, 20.929], [0.075, 10.365, 18.749], [5.304, 3.511, 15.526], [0.047, 2.29, 14.296], [1.517, 5.463, 14.645], [8.867, 2.572, 15.318], [3.548, 8.489, 17.379], [8.819, 0.975, 18.997], [4.354, 1.05, 16.158], [7.104, 2.99, 14.606], [7.393, 9.455, 13.821], [3.963, 1.382, 13.614], [9.329, 6.3, 12.916], [6.5, 1.116, 14.492], [3.897, 10.24, 12.602], [3.516, 2.9, 14.76], [7.377, 6.573, 17.842], [1.666, 2.873, 15.341], [0.201, 9.141, 15.153], [7.438, 5.89, 12.402]]}, "structure_after_r2SCAN": {"cell_angstrom": [10.5, 10.5, 28.0], "elements": "Si O O O O Si Si O O O Si O Si O O Si Si O Si Si O O O O O O O Si O O Si O O O O O O O Si O Si Si O O Si O Si O O O O Si O O O O Si O O O Si O O Si O O Si O O Si Si Si O Hf Hf O O O O O O O O Hf O Hf O O O O O Hf O Hf O Hf O O O O O Hf Hf O O Hf Hf O O O O O Hf Hf O O O O Hf Hf O O O O Hf Hf O O O O Hf Hf O O Hf Hf O Hf Hf O O O Hf O Mg Pr O O O O Mg Pr O O O Mg Mg O O Mg Mg", "tags": "00000101101101110010101010110010110000110110010101101101111000011010010022122212111111222121212112212111221211122211112212211211122222211221221111111111111111111", "positions_angstrom": [[2.89, 8.423, 5.632], [7.888, 6.806, 5.98], [8.286, 2.009, 6.959], [9.665, 8.575, 5.484], [4.387, 8.602, 5.057], [5.083, 5.284, 14.46], [6.776, 9.222, 8.514], [4.232, 3.455, 9.614], [0.334, 3.976, 12.882], [8.072, 8.752, 7.65], [0.587, 10.085, 12.154], [10.272, 4.883, 10.294], [1.938, 3.24, 6.699], [7.243, 10.49, 9.372], [10.181, 8.797, 12.501], [9.025, 5.81, 9.792], [1.843, 8.073, 8.173], [3.144, 2.26, 6.22], [10.216, 7.278, 11.862], [1.388, 6.0, 6.174], [6.122, 2.002, 10.428], [4.971, 0.527, 5.467], [2.173, 9.464, 12.038], [1.742, 9.541, 5.275], [7.684, 5.523, 10.556], [8.966, 5.626, 8.168], [9.655, 7.289, 10.336], [4.709, 0.788, 14.694], [0.643, 9.047, 7.632], [0.4, 2.81, 6.395], [0.547, 1.313, 9.88], [2.182, 4.626, 5.936], [4.793, 9.714, 14.234], [3.606, 5.224, 13.734], [7.006, 9.18, 5.222], [5.868, 2.868, 5.911], [1.496, 6.551, 7.705], [10.315, 5.756, 5.876], [2.482, 8.012, 11.262], [6.126, 8.157, 9.586], [8.16, 8.385, 6.055], [6.772, 0.576, 10.809], [7.818, 0.511, 11.972], [10.125, 0.452, 6.004], [8.85, 5.644, 6.545], [2.184, 1.552, 9.85], [0.329, 9.528, 6.094], [2.156, 8.215, 9.718], [4.987, 1.571, 7.971], [10.404, 2.406, 10.858], [1.411, 6.968, 11.905], [9.874, 1.693, 6.976], [0.276, 10.422, 10.625], [4.082, 7.853, 11.438], [2.157, 7.042, 5.197], [6.626, 7.874, 12.255], [5.631, 8.35, 11.111], [2.07, 3.928, 10.932], [5.46, 10.04, 11.287], [5.635, 9.435, 7.387], [4.702, 1.822, 6.378], [6.578, 3.609, 8.273], [3.113, 8.473, 7.249], [0.462, 3.869, 11.308], [5.259, 6.613, 15.387], [1.97, 3.516, 8.284], [2.668, 3.124, 9.674], [10.328, 1.296, 8.461], [8.047, 4.34, 6.081], [5.531, 2.666, 9.075], [7.188, 3.207, 6.803], [5.518, 9.542, 5.773], [3.471, 2.7, 20.637], [10.47, 1.23, 22.03], [1.648, 7.915, 17.09], [6.966, 2.7, 20.641], [5.215, 5.187, 22.406], [5.221, 7.628, 22.457], [5.318, 9.25, 18.758], [5.222, 10.437, 22.403], [0.451, 0.511, 13.449], [2.414, 6.006, 16.548], [10.452, 1.618, 16.657], [3.569, 10.484, 18.267], [8.842, 8.77, 14.973], [0.08, 5.412, 18.4], [10.467, 5.228, 20.45], [10.465, 7.951, 20.644], [10.475, 10.479, 20.445], [8.71, 9.351, 18.702], [1.723, 10.434, 22.401], [5.374, 7.96, 16.91], [3.468, 5.228, 20.451], [3.306, 5.323, 18.286], [10.468, 2.702, 20.643], [6.832, 5.342, 18.355], [1.963, 1.268, 18.144], [3.468, 7.949, 20.647], [8.716, 5.187, 22.405], [6.969, 4.123, 16.806], [6.973, 7.947, 20.638], [8.732, 2.82, 16.941], [8.728, 8.359, 16.898], [1.729, 9.34, 18.791], [1.722, 2.376, 22.453], [3.471, 1.23, 22.028], [1.55, 2.905, 16.936], [8.714, 7.632, 22.464], [4.979, 6.48, 18.208], [6.422, 5.017, 13.556], [5.148, 1.3, 18.576], [3.474, 10.474, 20.446], [6.969, 6.481, 22.034], [8.717, 3.817, 20.932], [5.274, 4.038, 18.809], [1.361, 7.922, 15.053], [0.113, 9.477, 16.78], [10.145, 6.96, 17.233], [6.967, 1.232, 22.032], [8.718, 9.067, 20.929], [1.588, 4.024, 18.793], [1.716, 5.184, 22.405], [8.722, 10.44, 22.397], [7.011, 1.642, 16.866], [5.295, 2.788, 17.11], [1.718, 9.065, 20.929], [8.71, 4.381, 18.748], [10.441, 4.206, 16.788], [3.437, 3.615, 17.16], [5.216, 2.38, 22.46], [5.217, 3.819, 20.932], [5.221, 9.065, 20.93], [1.712, 7.626, 22.459], [6.969, 10.477, 20.448], [10.464, 6.48, 22.035], [6.969, 10.743, 18.321], [1.746, 6.626, 18.792], [1.719, 3.818, 20.93], [3.465, 6.479, 22.037], [6.83, 9.434, 16.639], [8.716, 2.38, 22.459], [6.97, 5.225, 20.45], [0.079, 10.797, 18.295], [5.042, 3.716, 15.13], [0.003, 2.436, 14.115], [1.338, 5.714, 14.408], [8.746, 2.803, 14.931], [3.517, 8.864, 16.934], [8.806, 1.393, 18.542], [4.187, 1.085, 16.212], [6.933, 3.194, 14.355], [7.187, 9.735, 13.8], [3.689, 1.413, 13.548], [9.477, 6.36, 12.908], [6.188, 1.356, 14.338], [3.879, 10.276, 12.548], [3.367, 3.25, 14.026], [7.327, 7.001, 17.392], [1.701, 3.173, 14.971], [0.158, 9.385, 14.752], [7.542, 6.063, 12.386]]}, "notes_on_the_results": {"known_limit": "Where our DFT code holds a lanthanide's 4f shell in the core, it uses pslibrary's PAW files with an added f projector. That projector was set by agreement with VASP, so a repeat in VASP isn't wholly independent. "}, "run_times": ["melt and quench of 2 cells with the learned potential PET-MAD, 64 runs (161 atoms): 2,188 to 4,863 s each on 4 vCPUs (AMD EPYC, Intel Xeon).", "r²SCAN relaxation in our DFT code, 128 runs (161 atoms): 121 to 919 s each on 16 vCPUs (AMD EPYC, Intel Xeon).", "HSE06 single point in our DFT code, 4 runs (161 atoms): 596 to 662 s each on 16 vCPUs (AMD EPYC)."]}